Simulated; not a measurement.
{"formula": "EuO", "space_group": "Fm-3m", "property": "relaxed structure and ground state", "method": {"name": "revPBE", "program": "dft", "in_general": "The crystal is relaxed with density functional theory in a plane-wave PAW code, using revPBE, a GGA functional, with spin. DFT starts from a learned potential's guess (PET-MAD or PET-OMat) where that lies near the starting structure, and from the starting structure too where the guess goes far. A few collinear magnetic orders are tried wherever a moment survives, and the relaxation keeps the starting symmetry unless such an order lowers it. All this is at 0 K, for perfectly ordered crystals, without zero-point energy, spin–orbit coupling, a Hubbard U or long-range dispersion forces.", "caveats": ["The ground state's runs didn't search the filling of the open d or f shell, so a state of lower energy, perhaps with a gap, may have been missed."]}, "notes": ["Eu's 4f electrons are in the valence. Functionals often place such levels poorly, and we haven't tested revPBE on them."], "structure": {"cell": {"a": 5.115}, "sites": [["Eu", "4a", 0, 0, 0], ["O", "4b", 0.5, 0.5, 0.5]], "relaxed_in": "revPBE", "starting_structure": "a measured one from the Crystallography Open Database", "before_relaxation": {"space_group": "Fm-3m", "cell": {"a": 5.144}, "sites": [["Eu", "4a", 0, 0, 0], ["O", "4b", 0.5, 0.5, 0.5]]}}, "values": {"volume_Å3_per_atom": 16.72, "density_g_per_cm3": 8.34, "formation_energy_eV_per_atom": -2.614, "band_gap_eV": 0.0, "magnetic_order": "ferromagnetic", "net_spin_moment_μB_per_formula_unit": 6.99, "largest_atomic_spin_moment_μB": 6.62}, "measured": ["Measured at an unlisted temperature: a = 5.144 Å (Wyckoff, Crystal Structures, volume 1, 1963; COD 9008633). The relaxed volume is 1.7% smaller."], "notes_on_the_results": {"notes": ["Relaxed EuO: space group Fm-3m, 2 atoms in the primitive cell, 16.72 Å³ per atom, 8.34 g/cm³", "Neighbours: Eu has 6 O at 2.56 Å [EuO₆ octahedron]. O has 6 Eu at 2.56 Å. The shortest Eu–Eu distance is 3.62 Å.", "Formation energy: −2.614 eV per atom, from bcc Eu (space group Im-3m, antiferromagnetic in revPBE) and O₂ molecules.", "Magnetism: ferromagnetic, with a net moment of 6.99 μB per formula unit (μ₀M = 2.436 T). The pairs that O bridges at over 140° are Eu–O–Eu at 5.11 Å (180°). The moments within atomic spheres, whose radii are about 0.4 of each atom's shortest bond and so grow with it, are Eu 6.62, O −0.09 μB.", "This is the lowest state found from six collinear starts. On the structure relaxed from parallel spins, rougher runs with fewer k-points give the states these energies in meV per Eu, by the share of Eu–Eu pairs that are opposed: parallel, 0; 1/4 at 3.62 Å and half at 5.11 Å, +24; 1/3 at 3.62 Å and 1/3 at 5.11 Å, +29; 2/3 at 3.62 Å and none at 5.11 Å, +51; half at 3.62 Å and all at 5.11 Å, +59. With each relaxed and with the full k-points, the best other state of short period lies 49 meV per Eu higher. An order that turns over less often, as with two layers up and two down, or unevenly, as with one spin in four, lies closer to parallel spins, at +22 meV per Eu with the full k-points, but isn't counted as the best other state. The list leaves out further states, from +61 up.", "Band gap (revPBE): none, so it is a metal. The density of states at the Fermi level, averaged over about 0.1 eV, is 0.50 per eV per atom. Its spin polarisation is 88%, in favour of the majority spin. It isn't a half-metal: the minority spin has a gap of 3.66 eV, but the Fermi level lies 0.13 eV above it."]}, "run_times": {"this_calculation": ["revPBE single point, 7 runs (spin-polarised): from 1 s (2 atoms, 8×8×8 k-mesh, light settings) to 22 s (8 atoms, 128 k-points, light settings) on 4 vCPUs (Intel Xeon), summing to 78 s.", "revPBE single point (8 atoms, 2,000 k-points, spin-polarised): 18 s on 16 vCPUs (Intel Xeon).", "revPBE relaxation, 4 runs (spin-polarised): from 15 s (2 atoms, 14×14×14 k-mesh, 7 steps) to 65 s (2 atoms, 18×18×18 k-mesh, 4 steps) on 4 vCPUs (Intel Xeon), summing to 2.8 min.", "revPBE relaxation, 2 runs (spin-polarised): 22 s (4 atoms, 2,916 k-points, 4 steps) and 1.7 min (8 atoms, 432 k-points, 7 steps) on 16 vCPUs (Intel Xeon).", "revPBE single point with band energies, 2 runs (2 atoms, 20×20×20 k-mesh, spin-polarised): 28 s (bands at 3 k-points) and 32 s (bands at 199 k-points) on 4 vCPUs (Intel Xeon).", "Together these used 59 vCPU-minutes."]}}